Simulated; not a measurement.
{"formula": "Tb3Cu3Sb4", "space_group": "I-43d", "property": "self-trapping of a carrier as a small polaron", "of": {"carrier": "hole"}, "method": {"name": "r²SCAN supercell at one k-point, searched from several distortions in PBEsol, with the carrier's self-interaction avoided by taking its energy from an orbital of the distorted, neutral cell and its forces from a run with a twentieth of it", "program": "VASP 6.6.1, with our DFT code for the permittivities", "known_error": "In 34 cases in oxides and halides, of which only three were free holes, it agreed with measurement on whether a carrier traps itself."}, "notes": ["The values leave out spin–orbit coupling.", "The remaining notes are on the crystal's structure and ground state.", "Tb is calculated as trivalent, with its 4f electrons held in the core, so their moment and levels are left out. Its PAW file is pslibrary's, regenerated with an added f projector that was set by agreement with VASP.", "With spin–orbit coupling a gap in r²SCAN is usually too narrow, so it needn't be nearer the real one than the gap without.", "The ground state's values with spin–orbit coupling are our DFT code's without it, plus the changes that VASP finds in r²SCAN, since our DFT code can't add it with our PAW files that hold 4f electrons in the core."], "caution": "The crystal's structure or ground state is in some doubt; see the notes after the results.", "structure": {"cell": {"a": 9.564}, "sites": [["Tb", "12a", 0.375, 0, 0.25], ["Cu", "12b", 0.875, 0, 0.25], ["Sb", "16c", 0.0787, 0.0787, 0.0787]], "relaxed_in": "r²SCAN", "starting_structure": "a calculated one from the Materials Project"}, "values": {"trapping_energy_eV": 0.0}, "ground_state": {"method": "r²SCAN", "program": "our DFT code", "energy_above_hull_meV_per_atom": 0, "magnetic_order_without_4f_moments": "none"}, "notes_on_the_results": {"notes": ["The supercell has 60 atoms, and its images lie 9.6 Å apart. In that cell, at one mean-value k-point, away from Γ, VASP relaxed three starting distortions with PBEsol, in which none bound the hole, and then the likeliest of them with r²SCAN. In r²SCAN, at that k-point, the undistorted cell's highest filled orbital is 45% on Sb, 32% on Tb and 22% on Cu, counting only what lies within spheres about the atoms.", "No self-trapped hole was found. From the likeliest starting structure it spread too far to count as localised in both functionals, even when the forces that it exerts on the atoms were artificially increased. So the trapping energy is given as 0. A large polaron, wider than the cell, isn't ruled out.", "A starting distortion around a single atom was calculated for Sb, Tb and Cu. The 4f shell of Tb is frozen, so the hole can't go into it here. If it does in the real crystal, it is trapped more deeply.", "The remaining notes are on the crystal's structure and ground state.", "The ground state's band edges weren't searched for again with spin–orbit coupling, so its gap with that may be too wide.", "Without spin–orbit coupling, a narrow gap in r²SCAN of a compound of Sb, Te, Hg or Tl can be too wide as well as too narrow."]}, "run_times": {"this_property": ["Our DFT code, r²SCAN single point (20 atoms, 3×3×3 k-mesh): 27 s on 4 vCPUs (Intel Xeon).", "Our DFT code, r²SCAN DFPT permittivity and Born charges with their ground state (20 atoms, 3×3×3 k-mesh): 4.4 min on 16 vCPUs (AMD EPYC).", "Our DFT code, r²SCAN DFPT Γ-point phonons with their ground state (20 atoms, 3×3×3 k-mesh): 13 min on 16 vCPUs (AMD EPYC)."]}}